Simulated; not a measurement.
{"formula": "C8H8Cl2N4Pd", "space_group": "P-1", "property": "refractive index and optical absorption", "method": {"name": "r²SCAN+rVV10 by independent particles, moved to HSE06's gap, without excitons, local fields, phonons or spin–orbit coupling", "program": "dft", "known_error": "In our tests on three crystals of molecules or rare-gas atoms the refractive index was 6 to 9% too high, partly because their relaxed cells are denser than the measured ones."}, "notes": ["If this gap lies between the filled and the empty d levels of Pd, excitations within that shell can absorb light far below it.", "The onsets rest on HSE06's gap, which is too narrow in such crystals, and leave out excitons, which lower a real edge and so take back much of that error, or reverse it. In our two tests, that gap lay 0.3 and 0.4 eV above the measured edge of absorption.", "Coordinates of k are in the reciprocal axes of the conventional cell.", "The remaining notes are on the crystal's structure and ground state.", "In a crystal of molecules, the gap in r²SCAN+rVV10 was typically 35 to 45% narrower than by G₀W₀ in our tests."], "values": {"refractive_index_at_long_wavelengths": 1.87, "electronic_permittivity": 3.5, "refractive_index_at_589_nm": 1.92, "refractive_index_at_589_nm_by_polarisation": {"at 45° from a": 1.75, "at 21° from c": 1.96, "perpendicular to the ac plane": 2.05}, "birefringence_at_long_wavelengths": 0.275, "birefringence_at_589_nm": 0.304, "abbe_number": 22, "onset_of_direct_absorption_at_1_per_μm_eV": 3.86, "onset_above_band_gap_eV": 0.22, "onset_of_direct_absorption_at_10_per_μm_eV": 4.25, "direct_absorption_at_589_nm_per_μm": 0, "efficiency_of_an_ideal_solar_cell_0.5_μm_thick_by_direct_absorption_percent": 0.2}, "structure": {"cell": {"a": 7.991, "b": 8.414, "c": 9.478, "alpha": 83.86, "beta": 65.37, "gamma": 62.99}, "sites": [["Pd", "1a", 0, 0, 0], ["Pd", "1g", 0, 0.5, 0.5], ["C", "2i", 0.1626, 0.1263, 0.3859], ["C", "2i", 0.1978, 0.6204, 0.0421], ["C", "2i", 0.2094, 0.5042, 0.7865], ["C", "2i", 0.2547, 0.9409, 0.3859], ["C", "2i", 0.2765, 0.4367, 0.0119], ["C", "2i", 0.2867, 0.9909, 0.6123], ["C", "2i", 0.2814, 0.3763, 0.8801], ["C", "2i", 0.3184, 0.8703, 0.5028], ["N", "2i", 0.1259, 0.7344, 0.9485], ["N", "2i", 0.1354, 0.232, 0.4968], ["N", "2i", 0.1318, 0.6794, 0.8204], ["N", "2i", 0.1967, 0.1678, 0.6098], ["H", "2i", 0.106, 0.1914, 0.2988], ["H", "2i", 0.1896, 0.6787, 0.1424], ["H", "2i", 0.2116, 0.467, 0.6793], ["H", "2i", 0.273, 0.8581, 0.2954], ["H", "2i", 0.3329, 0.3469, 0.0902], ["H", "2i", 0.3358, 0.9457, 0.7065], ["H", "2i", 0.3364, 0.2351, 0.8514], ["H", "2i", 0.3905, 0.7275, 0.5112], ["Cl", "2i", 0.3046, 0.9631, 0.0003], ["Cl", "2i", 0.3235, 0.4886, 0.3625]], "relaxed_in": "r²SCAN+rVV10", "starting_structure": "a measured one from the Crystallography Open Database"}, "ground_state": {"method": "r²SCAN+rVV10", "program": "dft", "energy_above_hull_meV_per_atom": 332, "magnetic_order": "none"}, "notes_on_the_results": {"notes": ["Every transition is moved up by 1.24 eV, which makes the least direct gap 3.67 eV, as in HSE06. That is also its band gap, to within 0.02 eV.", "The transition across r²SCAN+rVV10's least direct gap, at the zone-boundary point k = (0, 0, 0.5), is forbidden or nearly so: its Kane energy 2|p|²/m is under 0.01 eV. The first transition at that point whose mean Kane energy is 1 eV or more lies 1.51 eV higher.", "Some polarisation reaches 1 per μm at 3.81 eV, and at 4.04 eV all of them do, a spread of 0.23 eV. The first polarisation lies at 15° from c and the last at 17° from b, 84° apart.", "Up to 11 eV, the mean ε₂, smoothed by 0.1 eV, has peaks of 0.99 at 4.3 eV, 3.3 at 5.2 eV, 5.2 at 5.9 eV and 4.0 at 7.3 eV."]}, "run_times": {"this_property": ["HSE06 single point with band energies (46 atoms, 3×3×3 k-mesh, bands at 7 k-points): 31 s on 32 vCPUs (AMD EPYC).", "r²SCAN+rVV10 single point with independent-particle optics (46 atoms, 48 k-points, 221 bands, k·p interpolation between the k-points): 59 s on 16 vCPUs (AMD EPYC).", "r²SCAN+rVV10 single point with independent-particle optics (46 atoms, 48 k-points, 1 k-point for the optics, 72 empty bands): 42 s on 16 vCPUs (AMD EPYC).", "Together these used 43 vCPU-minutes."]}}